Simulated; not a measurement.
{"formula": "In3Ga7Sn2", "space_group": "P2/m", "property": "Bader charges", "method": {"name": "r²SCAN, with Bader's analysis of the density", "program": "our DFT code", "known_error": "In our tests on over 100 crystals, our DFT code's and VASP's mean charges of an element differed by 0.01 e in the median, and by about 0.3 e at most, in perchlorates, where our DFT code's match a calculation with all the electrons."}, "notes": ["Sites are numbered by element in the order of the structure's list, and are given only where an element's atoms differ by 0.05 e or more.", "A Bader charge is not an oxidation state: in a salt it's usually smaller, and in an alloy it also counts how the atoms share the space.", "Our own script averages the atoms' charges, and gives any maximum of the density on a bond between two like atoms of a non-metal or metalloid to those atoms.", "Electrons between the atoms, as in an electride, count as an atom's unless the density has a maximum there.", "The values leave out spin–orbit coupling.", "The remaining notes are on the crystal's structure and ground state.", "r²SCAN puts grey tin, the reference for Sn, about 0.1 eV per atom too far below white tin, the metal (against the real difference in Mehl et al., arXiv:2010.07168). So a metal's formation energy can be about 0.1 eV too high for each Sn atom, as our fit to measured intermetallics also finds, with a wide scatter. That changes its energy above the hull only where elemental Sn is a competing phase."], "caution": "The crystal's structure or ground state is in some doubt; see the notes after the results.", "values": {"mean_charges_e": {"In": 0.21, "Ga": -0.09, "Sn": -0.01}, "charges_of_unlike_sites_e": {"Ga1": -0.11, "Ga2": -0.18, "Ga3": -0.06, "Ga4": -0.01}, "mean_basin_volumes_Å3": {"In": 24.4, "Ga": 20.5, "Sn": 28.5}}, "structure": {"cell": {"a": 4.094, "b": 4.017, "c": 16.701, "beta": 94.94}, "sites": [["In", "1a", 0, 0, 0], ["In", "2n", 0.2388, 0.5, 0.6024], ["Ga", "1e", 0.5, 0.5, 0], ["Ga", "2m", 0.2424, 0, 0.4499], ["Ga", "2m", 0.1564, 0, 0.8401], ["Ga", "2n", 0.329, 0.5, 0.1485], ["Sn", "2m", 0.3884, 0, 0.2783]], "relaxed_in": "r²SCAN", "starting_structure": "a calculated one from the Alexandria database"}, "ground_state": {"method": "r²SCAN", "program": "our DFT code", "energy_above_hull_meV_per_atom": 141, "magnetic_order": "none"}, "notes_on_the_results": {"notes": ["The remaining notes are on the crystal's structure and ground state.", "The crystal's relaxation moved far from the starting structure."]}, "run_times": {"this_property": ["Our DFT code, r²SCAN single point with Bader charges (12 atoms, 336 k-points): 17 s on 16 vCPUs (AMD EPYC)."]}}